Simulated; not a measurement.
{"formula": "Cu2ZnSnSeS3", "space_group": "P1", "property": "self-trapping of a carrier as a small polaron", "of": {"carrier": "electron"}, "method": {"name": "r²SCAN supercell at one k-point, searched from several distortions in PBEsol, with the carrier's self-interaction avoided by taking its energy from an orbital of the distorted, neutral cell and its forces from a run with a twentieth of it, and corrected for the cell's size", "program": "VASP 6.6.1, with our DFT code for the permittivities, and pydefect 0.10.1 for the correction", "known_error": "In 34 cases in oxides and halides, of which only three were free holes, it agreed with measurement on whether a carrier traps itself."}, "notes": ["A starting distortion around a single atom was calculated for Sn and Cu, and for no other element.", "The values leave out spin–orbit coupling.", "The remaining notes are on the crystal's structure and ground state.", "r²SCAN puts Cu's and Ag's filled d levels too high, so such a compound's gap is typically 0.6 to 1.1 eV too narrow, and can close."], "values": {"trapping_energy_eV": 0.0}, "structure": {"cell": {"a": 5.484, "b": 5.479, "c": 6.722, "alpha": 114.16, "beta": 114.22, "gamma": 89.84}, "sites": [["Cu", "1a", 0, 0, 0], ["Cu", "1a", 0.2061, 0.736, 0.4715], ["Zn", "1a", 0.4732, 0.5179, 0.9916], ["Sn", "1a", 0.7311, 0.2601, 0.4845], ["Se", "1a", 0.5979, 0.1151, 0.7468], ["S", "1a", 0.1143, 0.6496, 0.7428], ["S", "1a", 0.3364, 0.3847, 0.2277], ["S", "1a", 0.8604, 0.8702, 0.2272]], "relaxed_in": "r²SCAN", "starting_structure": "a calculated one from the Materials Project"}, "ground_state": {"method": "r²SCAN", "program": "our DFT code", "energy_above_hull_meV_per_atom": 13, "magnetic_order": "none"}, "notes_on_the_results": {"notes": ["The supercell has 48 atoms, and its images lie 10.3 Å apart. In that cell, at one mean-value k-point, away from Γ, VASP relaxed three starting distortions with PBEsol, in which none bound the electron, and then the likeliest of them with r²SCAN. In r²SCAN, at that k-point, the undistorted cell's lowest empty orbital is 39% on S, 32% on Sn, 15% on Se and 12% on Cu, counting only what lies within spheres about the atoms, which would miss much of it if it is s-like. The electron's level is the energy of the lowest empty orbital of the distorted, neutral cell.", "A localised electron is only metastable, and costs 0.46 eV more than a free one at the conduction-band bottom. So the trapping energy is given as 0. Its level lies 0.16 eV above that edge, and the distortion costs 0.30 eV.", "22% of its orbital is on one Sn, with 33% in all on three S and 11% on one Se nearby. The Sn's 3 bonds to S, of 2.45 Å, lengthen by 0.12 Å, and its bond to Se, of 2.55 Å, lengthens by 0.09 Å.", "These energies already include pydefect's correction for the cell's small size, mostly for the ions' polarisation beyond it. It lowers the electron's energy by 0.04 eV and deepens its level by 0.09 eV, but those parts depend on the supercell, and only the totals belong to the crystal. The correction uses a high-frequency permittivity of 8.8 to 9.1 by axis, and a static permittivity of 11.3 to 12.0 by axis, from our DFT code's perturbation theory with r²SCAN. That functional gives this crystal a direct gap of only 0.37 eV, so the permittivity is a rough one, from a coarse k-mesh that avoids the points of high symmetry."]}, "run_times": {"this_property": ["Our DFT code, r²SCAN single point (8 atoms, 72 k-points): 13 s on 4 vCPUs (AMD EPYC).", "Our DFT code, r²SCAN DFPT permittivity and Born charges with their ground state (8 atoms, 4×4×4 k-mesh): 95 s on 16 vCPUs (AMD EPYC).", "Our DFT code, r²SCAN DFPT Γ-point phonons with their ground state (8 atoms, 4×4×4 k-mesh): 40 s on 16 vCPUs (AMD EPYC).", "pydefect, finite-size charge corrections: 2 s on 4 vCPUs (AMD EPYC)."]}}